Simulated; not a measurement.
{"layers_of": "CH3", "formula": "CH3", "series": "Only the coverage changes.", "face": "ZrSi₂(021)", "about": "Part of a network of reactions for the thermal atomic layer deposition of ZrSi2 on itself. The slab was cut from the crystal at rev-vdW-DF2's lattice (a = 3.698, b = 14.789, c = 3.674 Å), and is 8.9 Å thick, with its lowest 56% of atoms held and Si outermost. In rev-vdW-DF2 it had the lowest surface energy, by only 2.8%, of 36 endings of 9 low-index faces that aren't polar, each in its smallest cell, at chemical potentials midway between those of the film's equilibria with its two neighbouring solids. In rev-vdW-DF2's tests of this slab with Cl, CO and an adatom, a finer k-mesh than the energies' moved an energy of adsorption by up to 0.02 eV (1.3%), a wider cell (where the site was the same) by 0.03 eV (2.3%), and more held layers by 0.10 eV (7.1%), where the percentages are of those energies' mean size. By rev-vdW-DF2's static energies this ending would take up more Si even at the film's Si-poor limit, so a lone fragment here binds to a face that would probably be partly covered.", "method": "Plane-wave PAW DFT in our DFT code. rev-vdW-DF2 made the structures and vibrations, from starts that learned potentials proposed, and r²SCAN+rVV10, optB88-vdW and RPBE are single points on those structures. optB88-vdW is close kin to rev-vdW-DF2, so their agreement shows little. RPBE has no dispersion, so it binds large fragments too weakly, to the slab and to each other. A star marks what is adsorbed. Energies are electronic, with no zero-point energy unless they say so. PET-MAD ran with D3 dispersion. The slab is Zr18Si36, with its lowest 30 atoms held, in a cell of 0.92 nm² by 25 Å, with a dipole correction. Its k-mesh is 2×2 shifted for structures and 3×3 for energies, which are extrapolated from a Gaussian smearing of 0.2 eV. Each energy had a search for lower electronic states. rev-vdW-DF2's also tested for a magnet, and the other methods have spin only where it found one. Each layer is the lowest that was found with every copy whole and touching the slab, and with no atom of the slab over about 1.8 Å from its site. It has to repeat with the cell, so an order that doesn't fit is missed. Copies may not come within bonding distance, of about 1.25 single bonds, except by metal, Si or B atoms, or as bare P. Nothing here tests a layer against breaking up, or against a compound of the film.", "known_errors": ["Against 9 binding energies of H, O and small molecules on Ru, Rh and Ir, derived from measurements, the mean absolute error was 0.33 eV (29% of the mean size) in rev-vdW-DF2, 0.49 (43%) in r²SCAN+rVV10, 0.33 (29%) in optB88-vdW and 0.29 (25%) in RPBE. In rev-vdW-DF2, all of them were too strong. RPBE's error is mostly that of NH₃ and two alkanes, which it binds too weakly or not at all. In rev-vdW-DF2, 7 differences between them of over 0.2 eV (0.61 on average) were 25% off, and 100% had the right sign. So rev-vdW-DF2 missed our pass mark (0.2 eV and 25%, with differences under 50% off and 85% right in sign). Trends between faces are barely tested. No measured case had a halogen, a precursor or a large ligand, or was on Mo or a compound.", "Against the 7 densest layers seen in vacuum on Ru and Rh, the mean absolute error was 0.10 of a layer (17% of the mean size) in rev-vdW-DF2, 0.14 (23%) in r²SCAN+rVV10, 0.10 (17%) in optB88-vdW and 0.08 (14%) in RPBE. Ours end where one more molecule binds by under 30 kT, partly at assumed temperatures, and Cl's and Br's were 56% and 31% too dense in rev-vdW-DF2, though slow sticking may limit the measured ones. Against 2 measured falls of binding with coverage on Ru, the mean absolute error was 0.18 eV (41% of the mean size) in rev-vdW-DF2, 0.15 (34%) in r²SCAN+rVV10, 0.18 (40%) in optB88-vdW and 0.07 (16%) in RPBE. So rev-vdW-DF2 met our pass mark (20% in the layers, and 0.2 eV and 50% in the falls). No measured case was of a large ligand, or on Mo or a compound.", "For 42 random fragments and faces, a search twice as long from another seed differed by 0.010 eV a copy on average over 216 counts (4% of their mean change with coverage), and 0.24 at worst, where no atom of the slab had moved by over 0.8 Å. Where one had, it was 0.037 eV a copy on average over 69 counts (11% of their mean change with coverage), and 0.23 at worst.", "In 54 random cases with no spin in the narrower cells, VASP's r²SCAN+rVV10 gave the changes in a copy's mean energy with coverage within 0.011 eV of this program's on average (2.4% of their mean size), and 0.05 eV at worst."], "search": "At each count the learned potential PET-MAD began 64 to 96 relaxations, of ordered and random arrangements and of changes to the lowest. Another learned potential also ranked the lowest, with short anneals. DFT relaxed up to 4 of each count, and a lower one may exist.", "reaction": "CH3(g) → CH3*", "how_to_read": "A further copy's energy is the mean for those added since the row before. Structures have z from the clean slab's highest atom, and leave out H. Distances between copies leave out H. Only the last listed copy vibrates, with everything else still, and it needn't be a typical one.", "clean_face_in_rev-vdW-DF2": {"sides_Å": [[9.95, 0.0], [-3.76, 9.21]], "repeats_of_its_smallest_cell": 3, "work_function_eV": 4.95, "highest_atoms_Å": "Si 7.22 1.83 -2.34; Si -0.66 4.90 -2.34; Si 1.40 7.97 -2.34; Si 4.32 6.01 -1.93; Si -3.57 9.08 -1.93; Si 2.26 2.94 -1.93; Zr 6.62 4.46 -1.29; Zr -1.27 7.53 -1.29; Zr 4.56 1.40 -1.29; Zr -0.40 2.49 -1.06; Zr 1.67 5.56 -1.06; Zr 3.73 8.63 -1.06; Si 3.88 4.08 -0.41; Si 5.93 7.15 -0.41; Si 1.81 1.01 -0.41; Si 7.02 1.96 0.00; Si -0.86 5.03 0.00; Si 1.20 8.10 0.00"}, "layers": [{"copies": 1, "per_nm²": 1.1, "each_further_copy_eV": {"rev-vdW-DF2": -2.82, "r²SCAN+rVV10": -2.79, "optB88-vdW": -2.76, "RPBE": -2.29, "range": "0.53 eV, 20% of their mean size (0.06 eV without RPBE)", "signs": "agree"}, "in_rev-vdW-DF2": {"copies_by_their_bonds": {"C to 1 Si and 1 Zr; H to 1 Zr": 1}, "bonds_to_the_slab_Å": {"C–Si": "1.93", "C–Zr": "2.79", "H–Zr": "2.28"}, "mean_bader_charge_e": -0.67, "work_function_eV": 4.58, "largest_move_of_a_slab_atom_Å": 0.16, "the_last_copy's_wavenumbers_cm-1": "131 171 199 503 707 780 1277 1325 1420 2677 2961 3026", "structure_Å": "C 3.10 4.60 1.10"}}, {"copies": 2, "per_nm²": 2.2, "each_further_copy_eV": {"rev-vdW-DF2": -2.72, "r²SCAN+rVV10": -2.68, "optB88-vdW": -2.66, "RPBE": -2.17, "range": "0.55 eV, 22% of their mean size (0.06 eV without RPBE)", "signs": "agree"}, "mean_of_all_copies_eV": {"rev-vdW-DF2": -2.77, "r²SCAN+rVV10": -2.74, "optB88-vdW": -2.71, "RPBE": -2.23}, "in_rev-vdW-DF2": {"copies_by_their_bonds": {"C to 1 Si and 1 Zr; H to 1 Zr": 2}, "bonds_to_the_slab_Å": {"C–Si": "1.93", "C–Zr": "2.81", "H–Zr": "2.29"}, "to_the_nearest_other_copy_Å": "3.84", "mean_bader_charge_e": -0.68, "work_function_eV": 4.22, "largest_move_of_a_slab_atom_Å": 0.18, "the_last_copy's_wavenumbers_cm-1": "161 169 187 499 702 772 1273 1329 1423 2680 2966 3025", "structure_Å": "C 3.16 4.65 1.10; C 1.02 1.46 1.10"}}, {"copies": 3, "per_nm²": 3.3, "each_further_copy_eV": {"rev-vdW-DF2": -2.52, "r²SCAN+rVV10": -2.46, "optB88-vdW": -2.47, "RPBE": -1.94, "range": "0.58 eV, 25% of their mean size (0.06 eV without RPBE)", "signs": "agree"}, "mean_of_all_copies_eV": {"rev-vdW-DF2": -2.69, "r²SCAN+rVV10": -2.64, "optB88-vdW": -2.63, "RPBE": -2.13}, "in_rev-vdW-DF2": {"copies_by_their_bonds": {"C to 1 Si and 1 Zr; H to 1 Zr": 3}, "bonds_to_the_slab_Å": {"C–Si": "1.94", "C–Zr": "2.82", "H–Zr": "2.31"}, "to_the_nearest_other_copy_Å": "3.69 to 3.70", "mean_bader_charge_e": -0.68, "work_function_eV": 3.87, "largest_move_of_a_slab_atom_Å": 0.19, "the_last_copy's_wavenumbers_cm-1": "136 176 227 491 687 760 1270 1330 1429 2684 2981 3047", "structure_Å": "C 5.18 7.62 1.11; C 1.05 1.48 1.11; C 3.11 4.55 1.11"}}, {"copies": 5, "per_nm²": 5.5, "each_further_copy_eV": {"rev-vdW-DF2": -2.17, "r²SCAN+rVV10": -2.05, "optB88-vdW": -2.16, "RPBE": -1.76, "range": "0.41 eV, 20% of their mean size (0.12 eV without RPBE)", "signs": "agree"}, "mean_of_all_copies_eV": {"rev-vdW-DF2": -2.48, "r²SCAN+rVV10": -2.41, "optB88-vdW": -2.44, "RPBE": -1.99}, "in_rev-vdW-DF2": {"copies_by_their_bonds": {"C to 1 Si and 1 Zr; H to 1 Zr": 3, "C to 1 Si": 2}, "bonds_to_the_slab_Å": {"C–Si": "1.93 to 1.94", "C–Zr": "2.81 to 2.82", "H–Zr": "2.28 to 2.29"}, "to_the_nearest_other_copy_Å": "3.68 to 3.84", "mean_bader_charge_e": -0.67, "work_function_eV": 3.71, "largest_move_of_a_slab_atom_Å": 0.23, "the_last_copy_is_bonded": "C to 1 Si and 1 Zr; H to 1 Zr", "the_last_copy's_wavenumbers_cm-1": "145 190 230 497 684 763 1267 1320 1427 2657 2982 3045", "structure_Å": "C 3.14 4.53 1.11; C 0.69 8.36 1.90; C 6.59 2.34 1.90; C 1.08 1.47 1.11; C 5.22 7.59 1.09"}}, {"copies": 6, "per_nm²": 6.6, "each_further_copy_eV": {"rev-vdW-DF2": -1.98, "r²SCAN+rVV10": -1.85, "optB88-vdW": -1.97, "RPBE": -1.51, "range": "0.47 eV, 26% of their mean size (0.13 eV without RPBE)", "signs": "agree"}, "mean_of_all_copies_eV": {"rev-vdW-DF2": -2.4, "r²SCAN+rVV10": -2.31, "optB88-vdW": -2.36, "RPBE": -1.91}, "in_rev-vdW-DF2": {"copies_by_their_bonds": {"C to 1 Si and 1 Zr; H to 1 Zr": 3, "C to 1 Si": 3}, "bonds_to_the_slab_Å": {"C–Si": "1.93 to 1.94", "C–Zr": "2.81", "H–Zr": "2.28 to 2.29"}, "to_the_nearest_other_copy_Å": "3.65 to 3.70", "mean_bader_charge_e": -0.67, "work_function_eV": 3.65, "largest_move_of_a_slab_atom_Å": 0.24, "the_last_copy_is_bonded": "C to 1 Si and 1 Zr; H to 1 Zr", "the_last_copy's_wavenumbers_cm-1": "151 194 232 490 684 763 1267 1323 1429 2656 2975 3039", "structure_Å": "C 5.22 7.59 1.10; C 6.73 2.16 2.00; C -1.45 5.35 1.87; C 0.67 8.53 1.87; C 1.09 1.45 1.10; C 3.16 4.51 1.11"}}, {"copies": 7, "per_nm²": 7.6, "each_further_copy_eV": {"rev-vdW-DF2": -1.37, "r²SCAN+rVV10": -1.25, "optB88-vdW": -1.38, "RPBE": -0.7, "range": "0.68 eV, 58% of their mean size (0.13 eV without RPBE)", "signs": "agree"}, "mean_of_all_copies_eV": {"rev-vdW-DF2": -2.25, "r²SCAN+rVV10": -2.16, "optB88-vdW": -2.22, "RPBE": -1.73}, "in_rev-vdW-DF2": {"copies_by_their_bonds": {"C to 1 Si": 5, "C to 1 Si and 1 Zr; H to 1 Zr": 2}, "bonds_to_the_slab_Å": {"C–Si": "1.94 to 1.96", "C–Zr": "2.74 to 2.80", "H–Zr": "2.25 to 2.29"}, "to_the_nearest_other_copy_Å": "2.84 to 3.59", "mean_bader_charge_e": -0.67, "work_function_eV": 3.65, "largest_move_of_a_slab_atom_Å": 0.53, "the_last_copy_is_bonded": "C to 1 Si and 1 Zr; H to 1 Zr", "the_last_copy's_wavenumbers_cm-1": "183 208 341 488 669 741 1218 1372 1470 2762 2940 2991", "structure_Å": "C 6.66 2.16 2.00; C 1.53 1.03 1.39; C -1.88 5.79 2.08; C 0.94 8.36 2.02; C 3.34 4.61 1.14; C 5.23 7.65 1.08; C 0.10 4.00 1.10"}}, {"copies": 8, "per_nm²": 8.7, "mean_of_all_copies_eV": {"rev-vdW-DF2": -2.17, "r²SCAN+rVV10": -2.09, "optB88-vdW": -2.14, "RPBE": -1.57}, "in_rev-vdW-DF2": {"copies_by_their_bonds": {"C to 1 Si and 1 Zr; H to 1 Zr": 4, "C to 1 Si": 2, "C to 1 Si and 1 Zr": 1, "C to 1 Si; H to 1 Zr": 1}, "bonds_to_the_slab_Å": {"C–Si": "1.90 to 1.96", "C–Zr": "2.73 to 2.87", "H–Zr": "2.19 to 2.36"}, "to_the_nearest_other_copy_Å": "2.93 to 3.43", "mean_bader_charge_e": -0.7, "work_function_eV": 3.17, "largest_move_of_a_slab_atom_Å": 1.14, "the_last_copy_is_bonded": "C to 1 Si; H to 1 Zr", "the_last_copy's_wavenumbers_cm-1": "203 255 366 554 740 797 1269 1350 1414 2767 2964 3026", "structure_Å": "C 7.23 1.73 2.05; C 1.07 1.40 1.04; C 5.09 7.71 1.00; C -0.11 4.55 1.46; C -3.17 4.79 1.62; C 0.80 9.41 1.35; C 3.24 4.59 1.12; C -1.49 7.19 1.61"}}, {"copies": 9, "per_nm²": 9.8, "mean_of_all_copies_eV": {"rev-vdW-DF2": -2.08, "r²SCAN+rVV10": -1.99, "optB88-vdW": -2.07, "RPBE": -1.51}, "in_rev-vdW-DF2": {"copies_by_their_bonds": {"C to 1 Si": 5, "C to 1 Si and 1 Zr; H to 1 Zr": 2, "C to 1 Si and 1 Zr": 1, "C to 1 Si; H to 1 Zr": 1}, "bonds_to_the_slab_Å": {"C–Si": "1.91 to 1.97", "C–Zr": "2.74 to 2.89", "H–Zr": "2.22 to 2.27"}, "to_the_nearest_other_copy_Å": "2.83 to 3.48", "mean_bader_charge_e": -0.7, "work_function_eV": 3.39, "largest_move_of_a_slab_atom_Å": 1.67, "the_last_copy_is_bonded": "C to 1 Si; H to 1 Zr", "the_last_copy's_wavenumbers_cm-1": "236 277 283 510 722 775 1273 1338 1435 2746 2936 3024", "structure_Å": "C 7.43 2.03 2.23; C 1.15 1.39 1.09; C 5.26 7.79 1.03; C 2.09 7.60 0.97; C -0.40 4.49 1.43; C -3.08 5.22 2.73; C 1.02 9.74 2.65; C 3.30 4.44 1.22; C -1.34 7.16 1.49"}}, {"copies": 10, "per_nm²": 10.9, "mean_of_all_copies_eV": {"rev-vdW-DF2": -1.94, "r²SCAN+rVV10": -1.85, "optB88-vdW": -1.94, "RPBE": -1.35}, "in_rev-vdW-DF2": {"copies_by_their_bonds": {"C to 1 Si": 6, "C to 1 Si and 1 Zr; H to 1 Zr": 4}, "bonds_to_the_slab_Å": {"C–Si": "1.93 to 1.95", "C–Zr": "2.64 to 2.78", "H–Zr": "2.19 to 2.29"}, "to_the_nearest_other_copy_Å": "2.77 to 3.33", "mean_bader_charge_e": -0.7, "work_function_eV": 3.37, "largest_move_of_a_slab_atom_Å": 1.49, "the_last_copy_is_bonded": "C to 1 Si", "the_last_copy's_wavenumbers_cm-1": "246 271 395 500 723 741 1213 1415 1428 2950 3033 3061", "structure_Å": "C 5.71 7.38 1.40; C 1.47 0.93 1.40; C -0.83 6.55 1.02; C 4.44 0.13 2.70; C 7.83 4.85 2.90; C 7.63 1.50 1.58; C -0.11 3.80 1.13; C 3.03 4.61 1.00; C 2.43 7.85 1.16; C 5.30 3.08 2.44"}}, {"copies": 11, "per_nm²": 12.0, "mean_of_all_copies_eV": {"rev-vdW-DF2": -1.75, "r²SCAN+rVV10": -1.65, "optB88-vdW": -1.73, "RPBE": -1.1}, "in_rev-vdW-DF2": {"copies_by_their_bonds": {"C to 1 Si": 6, "C to 1 Si and 1 Zr; H to 1 Zr": 3, "C to 1 Si and 1 Zr; H to 1 Zr (×2)": 2}, "bonds_to_the_slab_Å": {"C–Si": "1.91 to 1.98", "C–Zr": "2.63 to 2.89", "H–Zr": "2.12 to 2.32"}, "to_the_nearest_other_copy_Å": "2.58 to 3.02", "mean_bader_charge_e": -0.7, "work_function_eV": 3.42, "largest_move_of_a_slab_atom_Å": 1.23, "the_last_copy_is_bonded": "C to 1 Si and 1 Zr; H to 1 Zr", "the_last_copy's_wavenumbers_cm-1": "202 269 438 538 655 781 1161 1350 1508 2610 2959 3073", "structure_Å": "C 1.94 2.03 1.62; C -2.07 8.74 1.05; C 4.06 4.17 1.46; C 8.32 1.39 0.84; C 5.39 7.25 1.37; C -2.04 5.58 2.47; C 0.16 4.34 0.96; C 2.46 7.07 0.85; C 6.82 2.80 2.64; C 0.49 7.29 2.83; C 4.89 0.31 1.15"}}], "denser_layers": "With 12 copies PET-MAD's relaxations left no such layer: one of the slab's atoms left its site (21 starts); two copies came within bonding distance (11 starts). DFT didn't try that count. So the last row is where the search ended, and a real layer may saturate before or after it.", "lower_structures": ["In rev-vdW-DF2, with 11 in the cell, a start in which one of the slab's atoms left its site ended 3.53 eV a cell lower, so that layer is at best metastable."], "whether_the_methods_agree_on_further_copies": {"margin_eV": 0.05, "on_each_member's_sign": {"agree": 6, "disagree": 0}, "on_each_pair's_order": {"agree": 15, "disagree": 0}}, "doubts": ["Some of these results are doubtful; see the notes after them."], "notes_on_the_results": {"doubts": ["With 8, 9, 10, 11 in the cell, atoms of the slab move by up to 1.7 Å, which the listed structures don't show. So those energies include a lifting of atoms or a rebuilding of the face, which wasn't searched for itself. They can lie several eV a cell above the lowest, so no further copy's energy is listed between such a row and the next."]}, "run_times": ["a search for a fragment's layers with the learned potential PET-MAD (106 atoms): 6,368 s on 16 vCPUs (Intel Xeon).", "anneals by molecular dynamics, and relaxations with a learned potential, and not DFT, 10 runs (58 to 98 atoms): 89 to 117 s each on one shared H100.", "relaxations with a learned potential, and not DFT, 10 runs (58 to 98 atoms): 1 to 4 s each on one shared H100.", "rev-vdW-DF2 relaxation of a slab in our DFT code, 37 runs (54 to 98 atoms): 18 to 565 s each on 16 vCPUs (AMD EPYC, Intel Xeon).", "rev-vdW-DF2 single point on a slab in our DFT code, with a search for lower electronic states, 12 runs (54 to 98 atoms): 11 to 393 s each on 16 vCPUs (AMD EPYC, Intel Xeon).", "r²SCAN+rVV10 single point on a slab in our DFT code, with a search for lower electronic states, 11 runs (54 to 98 atoms): 53 to 234 s each on 16 vCPUs (AMD EPYC, Intel Xeon).", "optB88-vdW single point on a slab in our DFT code, with a search for lower electronic states, 11 runs (54 to 98 atoms): 26 to 80 s each on 16 vCPUs (AMD EPYC, Intel Xeon).", "RPBE single point on a slab in our DFT code, with a search for lower electronic states, 11 runs (54 to 98 atoms): 16 to 36 s each on 16 vCPUs (AMD EPYC, Intel Xeon).", "rev-vdW-DF2 force constants of an adsorbate by finite differences in our DFT code, 10 runs (58 to 98 atoms): 156 to 1,174 s each on 16 vCPUs (AMD EPYC, Intel Xeon)."]}